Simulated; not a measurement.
{"material": "Pm-3m NbRh₃(111) on Fd-3m ZrMo₂(111)", "family": "joints between two conductors", "design": {"substrate": "ZrMo2", "film": "NbRh3", "fit": 1}, "method": "One abrupt interface between two stoichiometric slabs in vacuum, at 0 K, with the film strained to the substrate. Indices are on the axes of each space group's standard setting. Each crystal was relaxed beforehand in r²SCAN+rVV10 in VASP. The learned potential PET-MAD ranked its faces and endings, and with D3 chose the arrangement, and but for magnetic metals and some other magnets set the film's thinning and inner displacements and each slab's far face, which DFT holds as they are. r²SCAN+rVV10 in our DFT code (PAW, 480 eV, dipole correction) relaxed up to 6 Å on each side of the interface, and the same atoms of each slab alone, for up to three pairs of endings. The values are those of the pair with the highest work of separation less the cost of its two cuts, which is the potential's less what the bare slabs gain in DFT.", "check_against_measurements": {"summary": "The works were compared with published values for 30 pairs. The 6 pairs of solid elements, whose values rest on estimated surface energies, were 0.27 J/m² off (root mean square), but the 24 of a metal on a carbide, nitride or boride, mostly measured as liquid drops and then raised by 28% (the median by which the solid metals' calculated surface energies exceed their liquids' measured surface tensions), were 1.3 J/m² too high on average, and their differences hardly beat predicting none (1.15 against 1.26 J/m²). The work functions of 41 faces, nearly all of elements, were 0.31 eV off, and 0.11 eV too low on average. Works between other compounds, and the distance, are unchecked. About a fifth of the library was added after this comparison: most of its magnets, ordered alloys and semimetals, every crystal of over 24 atoms, and those with Pr, Nd or a noble gas.", "properties": {"work of separation": {"bar": "missed, with an error in a change of 1.18 J/m², against a bar of 0.45 and 1.44 for predicting no change", "least_change_taken_as_resolved": "1.45 J/m²"}, "contact potential": {"bar": "missed, with an error in a change of 0.41 eV, against a bar of 0.30 and 0.82 for predicting no change", "least_change_taken_as_resolved": "0.45 eV"}}}, "warnings": ["Nothing tests how far the two crystals would react in time, or whether this interface could be grown. Other faces, endings or oxygen contents can give very different values."], "substrate": {"formula": "ZrMo2", "space_group": "Fd-3m", "lattice_lengths_A": [7.587, 7.587, 7.587], "face": "(111)", "cells_in_the_ending": 1, "outer_planes_before_relaxing": "Mo₃, Zr at 1.6 Å, Mo at 2.2 Å, Zr at 2.7 Å", "on_the_relaxed_bare_face": "each element's outermost atom lies at a depth of 0.0 Å for Mo and 1.5 Å for Zr", "bare_work_function_eV": 4.73}, "film": {"formula": "NbRh3", "space_group": "Pm-3m", "lattice_lengths_A": [3.86, 3.86, 3.86], "face": "(111)", "cells_in_the_ending": 1, "outer_planes_before_relaxing": "NbRh₃, NbRh₃ at 2.2 Å", "on_the_relaxed_bare_face": "each element's outermost atom lies at a depth of 0.0 Å for Rh and 0.1 Å for Nb", "note": "The lattice lengths are the unstrained crystal's, and the bare levels the strained film's.", "bare_work_function_eV": 5.16}, "fit": "1 cell of NbRh₃(111) on 1 of ZrMo₂(111), with [1-10] along [10-1], in 24.9 Å² and 42 atoms; the film is strained by −1.7% and −1.7% in the plane and +1.2% along its normal", "values": {"work_of_separation_J_per_m2": 5.33, "shortest_distance_across_A": 2.64, "contact_potential_eV": 0.43}, "standard_errors": {}, "definitions": {"work_of_separation_J_per_m2": "The energy to part the interface into two relaxed slabs, with the film still strained.", "shortest_distance_across_A": "The shortest distance between an atom of the substrate and one of the film.", "contact_potential_eV": "The film's work function less the substrate's, on the bare faces that join."}, "search": ["the learned potential PET-MAD, with D3's dispersion, relaxed 48 placings of 3 pairs of endings, and has a work of separation of 5.73 J/m² for this one", "ZrMo₂ ends, before relaxing and in one cell of its face, in Mo₃, Zr at 1.6 Å, Mo at 2.2 Å, Zr at 2.7 Å", "NbRh₃ ends, before relaxing and in one cell of its face, in NbRh₃, NbRh₃ at 2.2 Å"], "other_endings": ["in the same DFT with ZrMo₂ ending in Zr, Mo at 0.5 Å, Zr at 1.1 Å, Mo₃ at 2.7 Å, which ranks 0.47 J/m² behind: contact potential +1.70 eV and work of separation 4.91 J/m², with a bare work function of 3.46 eV for ZrMo₂ and Rh–Zr nearest across (its joined cell's furthest atom, of Rh, moved 0.30 Å)", "in the same DFT with ZrMo₂ ending in Zr, Mo₃ at 1.6 Å, which ranks 1.21 J/m² behind: contact potential +2.19 eV and work of separation 4.24 J/m², with a bare work function of 2.97 eV for ZrMo₂ and Rh–Zr nearest across (its joined cell's furthest atom, of Zr, moved 0.51 Å)"], "bonding": "shortest distance across 2.64 Å (Rh–Mo, the film's atom first); contacts within 1.17 times their covalent radii and 0.7 Å of both atoms' shortest: Rh–Mo 28.1 per nm² at 2.64–2.76 Å, Nb–Mo 8.0 per nm² at 2.87 Å", "structure": {"cell_A": [[5.365, 0.0, 0.0], [-2.682, 4.646, 0.0], [0.0, 0.0, 38.4]], "symbols": "Zr Mo Zr Mo Mo Mo Zr Mo Zr Mo Mo Mo Zr Mo Zr Mo Mo Mo Nb Rh Rh Rh Nb Rh Rh Rh Nb Rh Rh Rh Nb Rh Rh Rh Nb Rh Rh Rh Nb Rh Rh Rh", "substrate_atoms": 18, "positions_from_the_learned_potential_A": [[2.69, 1.56, 6.89], [-2.68, 4.65, 7.36], [0.01, 3.1, 7.83], [4.03, 0.78, 9.43], [1.35, 0.78, 9.43], [2.69, 3.09, 9.43], [0.0, 3.1, 11.06], [2.68, 1.55, 11.59], [0.0, -0.0, 12.14], [1.35, 2.32, 13.78], [4.02, 2.32, 13.78], [0.0, 4.64, 13.78], [2.69, 4.64, 15.36], [0.0, 3.07, 15.93], [2.68, 1.54, 16.54], [-1.39, 3.89, 18.03], [1.4, 3.89, 18.03], [-0.0, 1.51, 18.13], [0.01, 4.56, 31.42], [1.34, 2.22, 31.51], [4.05, 2.23, 31.51], [2.69, 4.58, 31.51], [0.01, 1.46, 29.38], [-1.34, 3.78, 29.27], [1.35, 3.78, 29.27], [2.69, 1.46, 29.27], [2.69, 3.01, 27.04], [4.03, 0.69, 27.04], [1.35, 0.69, 27.04], [0.01, 3.01, 27.04], [0.01, 4.56, 24.86], [1.35, 2.23, 24.8], [4.04, 2.23, 24.81], [2.69, 4.56, 24.8], [0.01, 1.45, 22.5], [-1.33, 3.78, 22.57], [1.35, 3.78, 22.57], [2.69, 1.45, 22.59], [2.69, 2.97, 20.43], [4.02, 0.7, 20.29], [1.37, 0.7, 20.28], [0.01, 3.06, 20.28]], "relaxed_positions_A": [[2.69, 1.56, 6.89], [-2.68, 4.65, 7.36], [0.01, 3.1, 7.83], [4.03, 0.78, 9.43], [1.35, 0.78, 9.43], [2.69, 3.09, 9.43], [0.0, 3.1, 11.06], [2.68, 1.55, 11.59], [0.0, 0.0, 12.14], [1.35, 2.31, 13.79], [4.02, 2.31, 13.79], [-0.0, 4.64, 13.78], [2.68, 4.64, 15.4], [0.0, 3.07, 15.93], [2.68, 1.51, 16.57], [-1.41, 3.85, 18.07], [1.42, 3.84, 18.08], [-0.0, 1.49, 18.17], [0.0, 4.6, 31.48], [1.33, 2.26, 31.57], [4.04, 2.27, 31.57], [2.68, 4.61, 31.57], [-0.0, 1.5, 29.44], [-1.34, 3.82, 29.34], [1.34, 3.82, 29.34], [2.68, 1.5, 29.34], [2.68, 3.05, 27.1], [4.02, 0.72, 27.1], [1.34, 0.72, 27.1], [0.0, 3.05, 27.1], [0.0, 4.59, 24.91], [1.34, 2.27, 24.86], [4.03, 2.27, 24.86], [2.68, 4.6, 24.87], [-0.0, 1.49, 22.53], [-1.33, 3.81, 22.63], [1.34, 3.81, 22.63], [2.68, 1.48, 22.64], [2.69, 3.02, 20.52], [4.0, 0.72, 20.29], [1.36, 0.72, 20.3], [0.01, 3.08, 20.32]], "largest_force_eV_per_A": 0.031}, "run_times": ["structure search with the learned potential PET-MAD and D3 (42 atoms): 151 s on 16 vCPUs (AMD EPYC).", "r²SCAN+rVV10 relaxation of a slab in our DFT code, 7 runs (18 to 42 atoms): 38 to 128 s each on 16 vCPUs (AMD EPYC, Intel Xeon).", "r²SCAN+rVV10 single point of a slab in our DFT code, 7 runs (18 to 42 atoms): 20 to 358 s each on 16 vCPUs (AMD EPYC, Intel Xeon)."]}